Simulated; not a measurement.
{"formula": "Bi3SbS6", "space_group": "Cmc2_1", "property": "phonon spectrum", "method": {"name": "harmonic phonons by finite displacements in r²SCAN+rVV10", "program": "Our DFT code for the forces and phonopy 4.13 for the interpolation, with our own scripts for the force constants and sums", "known_error": "In our tests of r²SCAN, 11 of 136 crystals with a measured structure had an imaginary mode, and in 7 crystals whose lowest mode was at 20i to 73i cm⁻¹, VASP's lay within 9 cm⁻¹ of it."}, "notes": ["The force constants are from frozen waves at 6 distinct wavevectors, on a superlattice that is at least 13 Å across.", "The LO–TO splitting is from Born charges and ε∞ found by perturbation theory in our DFT code with r²SCAN.", "The optical frequencies at Γ are without the shift of the longitudinal modes.", "The zone's boundary is listed only where a wave doubles the cell.", "The dispersion's lines are in the reciprocal axes of the conventional cell, and run from Γ up to the wave that doubles the primitive cell. A point with * is interpolated, which is least sure for the lowest branches, and can make a real mode imaginary. At ζ = 0 the longitudinal modes have their shift for that direction.", "A negative frequency is an imaginary one.", "Wavevectors q are in the reciprocal axes of the conventional cell. After ≡ comes the shortest equivalent one.", "The vibrations are calculated without spin–orbit coupling, which can shift them with such heavy atoms.", "The remaining notes are on the crystal's structure and ground state.", "Without spin–orbit coupling, the gap in r²SCAN+rVV10 of a compound of Pb, Bi or Po can be far wider than the real one, as it is in PbTe and Bi₂Te₃.", "With spin–orbit coupling a gap in r²SCAN+rVV10 is usually too narrow, so it needn't be nearer the real one than the gap without."], "caution": "Some of these results are doubtful; see the notes after them.", "values": {"has_imaginary_modes": true, "most_imaginary_frequency_cm-1": -41, "most_imaginary_at": "q = (1, 0, 0) ≡ (0, 1, 0)", "highest_frequency_cm-1": 330, "optical_frequencies_at_gamma_cm-1": [-39, 21, 25, 31, 37, 42, 44, 49, 51, 60, 61, 62, 67, 69, 78, 81, 93, 98, 101, 108, 110, 112, 113, 114, 115, 131, 131, 132, 134, 139, 144, 164, 170, 170, 171, 181, 191, 193, 194, 196, 201, 212, 212, 226, 226, 227, 247, 247, 258, 260, 272, 285, 286, 289, 296, 314, 315], "highest_longitudinal_frequency_at_gamma_cm-1": 328, "frequencies_at_zone_boundary_cm-1": {"q = (1, 0, 0) ≡ (0, 1, 0)": [-41, -22, -17, 28, 30, 33, 33, 38, 42, 48, 48, 55, 56, 64, 67, 69, 80, 82, 84, 88, 92, 95, 99, 100, 104, 110, 110, 119, 129, 131, 138, 138, 145, 146, 153, 173, 173, 181, 184, 185, 196, 202, 209, 211, 216, 222, 223, 233, 239, 244, 253, 257, 260, 263, 284, 290, 294, 297, 312, 330], "q = (1/2, 1/2, 0)": [-28, -22, 10, 23, 27, 31, 34, 42, 44, 44, 50, 53, 56, 60, 66, 66, 69, 72, 79, 83, 98, 99, 106, 109, 112, 115, 116, 120, 122, 131, 136, 138, 152, 158, 165, 166, 172, 178, 183, 185, 187, 192, 207, 212, 216, 218, 227, 235, 241, 244, 250, 257, 262, 268, 285, 287, 296, 297, 316, 324], "q = (1, 0, 1/2)": [-27, -27, 18, 18, 30, 30, 43, 43, 47, 47, 53, 53, 66, 66, 71, 71, 83, 83, 85, 85, 92, 92, 101, 101, 113, 113, 128, 128, 128, 128, 143, 143, 146, 146, 169, 169, 175, 175, 188, 188, 189, 189, 197, 197, 205, 205, 228, 228, 247, 247, 259, 259, 262, 262, 290, 290, 292, 292, 319, 319], "q = (0, 0, 1/2)": [-25, -25, 24, 24, 28, 28, 37, 37, 44, 44, 45, 45, 59, 59, 60, 60, 78, 78, 84, 84, 90, 90, 95, 95, 105, 105, 117, 117, 137, 137, 138, 138, 147, 147, 165, 165, 165, 165, 184, 184, 201, 201, 209, 209, 221, 221, 223, 223, 247, 247, 259, 259, 265, 265, 288, 288, 295, 295, 315, 315], "q = (1/2, 1/2, 1/2)": [-17, -17, 15, 15, 34, 34, 41, 41, 44, 44, 52, 52, 59, 59, 69, 69, 80, 80, 85, 85, 92, 92, 100, 100, 106, 106, 118, 118, 131, 131, 144, 144, 151, 151, 168, 168, 170, 170, 185, 185, 194, 194, 202, 202, 212, 212, 232, 232, 243, 243, 259, 259, 264, 264, 288, 288, 292, 292, 317, 317]}, "dispersion_cm-1": {"(ζ, 0, 0)": {"ζ = 0": [-39, 0, 0, 0, 21, 25, 31, 37, 44, 44, 49, 51, 60, 61, 62, 69, 70, 78, 81, 95, 98, 101, 110, 110, 113, 114, 115, 131, 131, 132, 134, 135, 144, 159, 164, 169, 171, 177, 181, 191, 194, 196, 201, 208, 211, 212, 226, 227, 240, 247, 258, 258, 259, 272, 285, 286, 296, 308, 314, 315], "ζ = 1/2*": [-27, -21, 5, 21, 24, 31, 36, 42, 43, 43, 44, 52, 58, 61, 63, 64, 73, 76, 86, 87, 96, 97, 103, 107, 111, 113, 119, 120, 123, 134, 142, 143, 149, 153, 163, 164, 174, 176, 185, 187, 193, 197, 206, 207, 212, 220, 223, 236, 240, 248, 250, 256, 260, 269, 285, 286, 294, 301, 313, 323], "ζ = 1": [-41, -22, -17, 28, 30, 33, 33, 38, 42, 48, 48, 55, 56, 64, 67, 69, 80, 82, 84, 88, 92, 95, 99, 100, 104, 110, 110, 119, 129, 131, 138, 138, 145, 146, 153, 173, 173, 181, 184, 185, 196, 202, 209, 211, 216, 222, 223, 233, 239, 244, 253, 257, 260, 263, 284, 290, 294, 297, 312, 330]}, "(0, ζ, 0)": {"ζ = 0": [-39, 0, 0, 0, 21, 25, 31, 37, 42, 44, 49, 51, 60, 61, 67, 68, 71, 78, 81, 93, 98, 101, 108, 110, 112, 113, 115, 118, 131, 132, 134, 139, 139, 144, 169, 170, 171, 171, 181, 193, 193, 196, 201, 210, 212, 226, 226, 227, 247, 247, 250, 258, 259, 273, 286, 287, 289, 296, 314, 328], "ζ = 1/2*": [-41, -8, 6, 24, 25, 28, 31, 38, 41, 47, 47, 56, 59, 60, 67, 69, 71, 80, 80, 87, 94, 100, 100, 106, 106, 114, 119, 123, 123, 129, 132, 143, 143, 154, 165, 168, 173, 174, 178, 185, 195, 199, 201, 215, 219, 220, 226, 230, 243, 246, 253, 254, 255, 270, 284, 290, 292, 298, 313, 330], "ζ = 2/3*": [-41, -16, -9, 27, 28, 29, 35, 36, 41, 47, 47, 57, 59, 62, 65, 69, 73, 81, 85, 86, 91, 97, 99, 104, 105, 114, 116, 119, 124, 131, 132, 143, 144, 151, 159, 173, 174, 176, 178, 185, 195, 202, 203, 215, 216, 221, 225, 232, 241, 245, 253, 255, 256, 268, 284, 290, 293, 298, 312, 330], "ζ = 1": [-41, -22, -17, 28, 30, 33, 33, 38, 42, 48, 48, 55, 56, 64, 67, 69, 80, 82, 84, 88, 92, 95, 99, 100, 104, 110, 110, 119, 129, 131, 138, 138, 145, 146, 153, 173, 173, 181, 184, 185, 196, 202, 209, 211, 216, 222, 223, 233, 239, 244, 253, 257, 260, 263, 284, 290, 294, 297, 312, 330]}, "(0, 0, ζ)": {"ζ = 0": [-39, 0, 0, 0, 21, 25, 31, 37, 42, 44, 49, 52, 60, 62, 64, 67, 69, 78, 81, 93, 98, 101, 108, 110, 112, 114, 115, 131, 131, 131, 134, 139, 144, 161, 164, 169, 170, 172, 191, 191, 193, 194, 201, 211, 212, 223, 226, 227, 235, 247, 255, 258, 259, 272, 285, 289, 296, 305, 314, 315], "ζ = 1/4*": [-35, 13, 21, 24, 25, 25, 37, 38, 42, 46, 50, 55, 57, 59, 62, 65, 71, 76, 83, 87, 87, 94, 103, 104, 113, 115, 121, 123, 125, 136, 138, 144, 146, 150, 163, 163, 168, 176, 180, 184, 196, 201, 203, 211, 218, 221, 225, 226, 238, 251, 255, 260, 262, 268, 288, 288, 292, 303, 313, 317], "ζ = 1/2": [-25, -25, 24, 24, 28, 28, 37, 37, 44, 44, 45, 45, 59, 59, 60, 60, 78, 78, 84, 84, 90, 90, 95, 95, 105, 105, 117, 117, 137, 137, 138, 138, 147, 147, 165, 165, 165, 165, 184, 184, 201, 201, 209, 209, 221, 221, 223, 223, 247, 247, 259, 259, 265, 265, 288, 288, 295, 295, 315, 315]}}, "density_of_states": {"bin_width_cm-1": 20, "percent_of_modes": [2, 7, 10, 7, 8, 8, 6, 6, 6, 7, 6, 4, 7, 3, 7, 3, 1], "percent_imaginary": 3.2}, "mean_frequency_cm-1": null, "zero_point_energy_meV_per_atom": null, "vibrational_entropy_J_per_K_mol_atoms": null, "isochoric_heat_capacity_J_per_K_mol_atoms": null}, "structure": {"cell": {"a": 10.913, "b": 13.848, "c": 6.943}, "sites": [["Bi", "4a", 0, 0.1066, 0], ["Bi", "8b", 0.1926, 0.39, 0.0268], ["Sb", "4a", 0, 0.3297, 0.5851], ["S", "4a", 0, 0.2652, 0.2098], ["S", "4a", 0, 0.476, 0.8389], ["S", "8b", 0.1613, 0.2376, 0.7574], ["S", "8b", 0.1724, 0.0297, 0.2379]], "relaxed_in": "r²SCAN+rVV10", "starting_structure": "a calculated one from the Alexandria database"}, "ground_state": {"method": "r²SCAN+rVV10", "program": "our DFT code", "energy_above_hull_meV_per_atom": 92, "magnetic_order": "none"}, "notes_on_the_results": {"notes": ["There are imaginary modes at 6 of the 6 wavevectors that were calculated. The lowest calculated mode is 41i cm⁻¹ at the zone-boundary point q = (1, 0, 0) ≡ (0, 1, 0). It has 51% of its kinetic energy on Sb, 33% on S and 17% on Bi. So the crystal would distort at 0 K, unless zero-point motion prevents it. Heat can make such a structure stable, which harmonic phonons can't show.", "The sums over the modes don't count as values, since they need every mode to be real. With every imaginary mode, which is 3.2% of all, taken as a real one of the same size, the sums over the zone give a mean frequency of 146 cm⁻¹, a zero-point energy of 27.1 meV per atom, and at 298 K an entropy of 40.7 and a heat capacity of 23.6 J/(K·mol of atoms). The lowest gap in the spectrum runs from 273 to 284 cm⁻¹.", "The remaining notes are on the crystal's structure and ground state.", "Another structure of this formula, one from Alexandria in space group P2_1/m, lies 60 meV per atom below the crystal."]}, "run_times": {"this_property": ["Our DFT code, r²SCAN+rVV10 single point, 146 runs: from 19 s (20 atoms, 64 k-points) to 3.5 min (40 atoms, 32 k-points) on 16 vCPUs, summing to 3.2 h.", "Our DFT code, r²SCAN DFPT permittivity and Born charges with their ground state (20 atoms, 36 k-points, further k-points of its own for the field's response): 99 s on 16 vCPUs (Intel Xeon).", "phonopy, phonon spectrum and thermal properties from given force constants (20 atoms): 3 s on 4 vCPUs (AMD EPYC).", "phonopy, phonon density of states from given force constants (20 atoms): 1 s on 4 vCPUs (AMD EPYC).", "phonopy, phonon dispersion from given force constants (20 atoms): 1 s on 4 vCPUs (AMD EPYC).", "Together these used 52 vCPU-hours."]}}